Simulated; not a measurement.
{"formula": "MnTiGeO6", "space_group": "P4_2nm", "property": "Bader charges", "method": {"name": "r²SCAN+U (U = 1.7 eV on Mn and 1.4 eV on Ti), with Bader's analysis of the density", "program": "our DFT code", "known_error": "In our tests on over 100 crystals, our DFT code's and VASP's mean charges of an element differed by 0.01 e in the median, and by about 0.3 e at most, in perchlorates, where our DFT code's match a calculation with all the electrons."}, "notes": ["A Bader charge is not an oxidation state: in a salt it's usually smaller, and in an alloy it also counts how the atoms share the space.", "Our own script averages the atoms' charges, and gives any maximum of the density on a bond between two like atoms of a non-metal or metalloid to those atoms.", "The remaining notes are on the crystal's structure and ground state.", "In our tests on oxides, the gap in r²SCAN with a U missed measured ones by 0.5 eV on average, and was about as often too wide as too narrow.", "r²SCAN+U can choose the wrong magnetic order, or give one to a crystal that really has none."], "caution": "The crystal's structure or ground state is in some doubt; see the notes after the results.", "values": {"mean_charges_e": {"Mn": 2.07, "Ti": 2.43, "Ge": 2.58, "O": -1.18}, "mean_basin_volumes_Å3": {"Mn": 6.7, "Ti": 6.7, "Ge": 6.0, "O": 11.3}}, "structure": {"cell": {"a": 4.473, "c": 8.73}, "sites": [["Mn", "2a", 0, 0, 0], ["Ti", "2a", 0, 0, 0.331], ["Ge", "2a", 0, 0, 0.6661], ["O", "4c", 0.1888, 0.1888, 0.832], ["O", "4c", 0.1971, 0.1971, 0.5041], ["O", "4c", 0.1981, 0.1981, 0.164]], "relaxed_in": "r²SCAN+U (U = 1.7 eV on Mn and 1.4 eV on Ti)", "starting_structure": "a calculated one from the Alexandria database"}, "ground_state": {"method": "r²SCAN+U", "program": "our DFT code", "energy_above_hull_meV_per_atom": 22, "magnetic_order": "ferromagnetic", "kind_of_order_is_decided_in_this_method": false}, "notes_on_the_results": {"notes": ["The remaining notes are on the crystal's structure and ground state.", "The magnetic order is undecided, since the lowest states are too close to rank with confidence.", "The gap depends on the order: in r²SCAN+U and on the same k-points, another state, with opposed spins and no net moment, has a gap that is 0.47 eV wider."]}, "run_times": {"this_property": ["Our DFT code, r²SCAN+U single point with Bader charges (18 atoms, 216 k-points, spin-polarised): 76 s on 4 vCPUs (AMD EPYC)."]}}